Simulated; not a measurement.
{"formula": "Hf5RuZn4", "space_group": "P4/mmm", "property": "orbital make-up of the electronic states", "method": {"name": "r²SCAN, with Löwdin's projections of the states", "program": "our DFT code", "known_error": "In our tests on 61 crystals, our DFT code and VASP agreed within 0.05 eV on a centre and 1 point on a share nine times in ten, but another choice of orbitals often changes a share by 10 to 60% of itself, and typically moves a centre by 0.1 eV, or by 0.3 for an early metal's d and 0.7 for a metal's p."}, "notes": ["Our DFT code projects the states on free atoms' orbitals, made orthogonal by Löwdin's method, and our own script averages over energy, so counts and shares are approximate.", "A shell's centre is the mean energy of the middle 80% of its filled states, over all its element's atoms, and its marks are the means around their 10% and 90% points. Its count includes its share of the bonds, so a formally empty shell has one too.", "In our tests against measurement (in arXiv:1505.05245 and arXiv:2007.11150), r²SCAN put the d states of Zn and Cd 1.6 to 3.2 eV too high.", "Energies are from the Fermi level, and states are counted down to −12 eV, or −17 for Hf 5d and Zn 3d. A shell may have gaps between its marks, so its centre is a mean and needn't be a level. Weight in a distant band can pull a mark far out, and the centre too.", "Densities of states are of both spins, and are converged to about 5%, except beside narrow peaks and in dips. Those at the Fermi level are averaged over about 0.1 eV, so beside a steep edge they take in its tail.", "The rest of the states lies in shells that aren't named, such as most elements' outer s, or in no orbital, as between the atoms. Most metals' empty p shells aren't projected on, so their neighbours' counts and shares take in part of that weight.", "These states are calculated without spin–orbit coupling, which would split Hf 5d."], "structure": {"cell": {"a": 3.262, "c": 16.421}, "sites": [["Hf", "1a", 0, 0, 0], ["Hf", "2g", 0, 0, 0.2007], ["Hf", "2g", 0, 0, 0.4027], ["Ru", "1d", 0.5, 0.5, 0.5], ["Zn", "2h", 0.5, 0.5, 0.1002], ["Zn", "2h", 0.5, 0.5, 0.3005]], "relaxed_in": "r²SCAN", "starting_structure": "a calculated one from the Alexandria database"}, "values": {"filled_shells": {"Hf 5d": {"electrons_per_atom": 3.4, "centre_eV": -2.29, "lower_mark_eV": -5.5, "upper_mark_eV": -0.5}, "Ru 4d": {"electrons_per_atom": 7.3, "centre_eV": -3.1, "lower_mark_eV": -4.5, "upper_mark_eV": -1.9}, "Zn 3d": {"electrons_per_atom": 9.9, "centre_eV": -7.54, "lower_mark_eV": -7.7, "upper_mark_eV": -7.3}}, "states_at_the_fermi_level_per_eV_per_atom": 0.28, "mean_states_per_eV_per_atom_in_ranges_from_the_fermi_level": {"−1.5 to 0 eV": 0.6, "−0.3 to 0 eV": 0.32, "0 to 0.3 eV": 0.33, "0 to 1.5 eV": 0.7}, "shares_at_the_fermi_level_percent": {"Hf 5d": 74, "Ru 4d": 9, "Zn 3d": 1, "the rest": 16}, "states_at_the_fermi_level_per_eV_per_atom_of_its_element": {"Hf 5d": 0.42, "Ru 4d": 0.26, "Zn 3d": 0.008}}, "ground_state": {"method": "r²SCAN", "program": "our DFT code", "energy_above_hull_meV_per_atom": 20, "magnetic_order": "none"}, "notes_on_the_results": {"notes": ["Within 1.5 eV of the Fermi level the density of states, per eV and atom and averaged over about 0.1 eV, is highest (0.97) at −0.80 eV. It stays above half of that from −1.58 to −0.43 eV, which reaches beyond those 1.5 eV. Within 1.5 eV of the Fermi level it is lowest (0.26) at +0.05 eV."]}, "run_times": {"this_property": ["Our DFT code, r²SCAN single point with density of states (10 atoms, 363 k-points, 1,600-point k-mesh for the density of states): 24 s on 16 vCPUs (AMD EPYC)."]}}